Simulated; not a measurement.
{"material": "amorphous Ta₅₉La₄₁ oxide", "family": "amorphous high-κ oxides", "design": {"base": "Ta", "second": "La", "second_percent": 41, "third": null, "third_percent": 0, "fourth": null, "fourth_percent": 0, "nitrogen": 0}, "nominal_atomic_percent": {"La": 13.27, "O": 67.64, "Ta": 19.09}, "method": "One cell of this glass, which learned potentials quenched from the melt and DFT then relaxed. One cell's values scatter about the glass's. Springs kept the hot anions from pairing. So fast a quench leaves more disorder than a real glass has, and the composition may really crystallise or unmix. VASP then calculated the cells in r²SCAN+rVV10 at one k-point, without spin. A cell counts as relaxed if no force is over 0.15 eV/Å. A learned potential proposes how the ions follow a strain or a field, and directions in which it slides are pinned. That can leave one cell's modulus a fifth too high. The moduli are Voigt's averages, an upper bound. Neighbours are counted within 1.32 times the cation's usual distance to its three nearest anions, and their means are over the cations. The mean bond length averages each kind of bond's median. The formation energy is from the elements' crystals and molecules, whose runs had their own cutoff and k-meshes, with no correction. The electrons' responses are plain r²SCAN's. The spectrum is of independent electrons on a finer mesh, with the empty bands raised by HSE06's shift. Tauc's line is fitted where α is 30,000 to 200,000 per cm, and no gap is given where it ends well below the cells' lowest transitions. The index is at 633 nm, from ε∞ in a finite field, with that spectrum's dispersion.", "check_against_measurements": {"summary": "Against measurements on dense films and bulk glasses of oxides and oxynitrides, this method's mean error, and its root-mean-square error in a change, were: density 1% low and 5% (45 cases); Young's modulus 18% low and 21% (29 cases); index 1% high and 3% (34 cases); dielectric constant κ 3% low and 37% (76 cases); Tauc gap 13% low and 23% (31 cases, and 1 with no value). Over amorphous materials of all sorts, they were 1% high and 2% for 50 bond lengths, and 1% high and 13% for 53 coordination numbers. No formation energy or thermal conductivity was compared.", "properties": {"density": {"bar": "met", "least_change_taken_as_resolved": "12%"}, "Young's modulus": {"bar": "missed, with an error in a change of 21% (23% among films), against a bar of 11% and 64% for predicting no change", "least_change_taken_as_resolved": "26%"}, "refractive index": {"bar": "missed, with an error in a change of 4.1% among films, against a bar of 3.5% and 19% for predicting no change", "least_change_taken_as_resolved": "7%"}, "dielectric constant κ": {"bar": "missed, with an error in a change of 37% (45% among films), against a bar of 15% and 90% for predicting no change", "least_change_taken_as_resolved": "57%"}, "Tauc gap": {"bar": "missed, with an error in a change of 23%, against a bar of 9% and 39% for predicting no change", "least_change_taken_as_resolved": "26%"}, "mean bond length": {"bar": "missed, with an error in a change of 2.7% among films, against a bar of 2% and 22% for predicting no change", "least_change_taken_as_resolved": "4%"}, "mean coordination number": {"bar": "missed, with an error in a change of 13% (15% among films), against a bar of 10% and 69% for predicting no change", "least_change_taken_as_resolved": "17%"}}}, "known_limit": "In the comparison with measurements, five of nine films with much La or Zr had a calculated κ of 1.6 to 1.8 times the measured one, though two of LaLuO₃ had a third too little. So a rise in κ that comes from adding either may not be real.", "atoms_in_the_cell": {"La": 13, "O": 67, "Ta": 19}, "density_g_per_cm3": 7.264, "youngs_modulus_gpa": 85.373, "mean_coordination": 6.562, "mean_bond_length_angstrom": 2.226, "formation_energy_ev_per_atom": -3.371, "static_dielectric_constant": 19.84, "refractive_index": 2.062, "tauc_gap_ev": 4.959, "bulk_modulus_gpa": 78.893, "shear_modulus_gpa": 32.347, "electronic_dielectric_constant": 4.102, "hse06_gap_between_levels_at_gamma_ev": 4.805, "failures": [], "structure_from_the_learned_potential": {"cubic_cell_side_angstrom": 11.481, "positions_angstrom": {"La": [[5.878, 8.751, 10.281], [3.6, 2.294, 5.038], [5.998, 10.759, 3.011], [5.642, 5.905, 2.079], [0.693, 10.44, 2.834], [1.103, 5.926, 2.336], [7.561, 4.492, 10.184], [9.369, 1.802, 6.59], [2.377, 7.963, 7.552], [6.725, 7.567, 5.239], [2.206, 2.839, 0.171], [10.702, 10.224, 8.214], [3.864, 0.183, 8.337]], "O": [[11.007, 4.19, 2.808], [10.054, 6.454, 2.037], [3.696, 10.056, 10.281], [3.598, 6.561, 9.124], [1.518, 10.062, 0.675], [3.448, 4.31, 10.211], [5.848, 4.477, 3.99], [9.079, 8.492, 4.676], [5.18, 1.611, 3.524], [3.418, 5.246, 1.309], [10.784, 1.119, 8.498], [11.259, 3.442, 7.184], [10.483, 8.986, 1.275], [9.476, 5.43, 9.124], [11.048, 6.995, 10.917], [7.724, 5.355, 0.941], [4.666, 3.589, 6.754], [11.375, 1.464, 2.061], [5.473, 9.911, 8.265], [10.252, 2.033, 4.336], [11.227, 8.023, 3.605], [1.907, 9.611, 4.779], [2.75, 7.043, 3.488], [9.414, 6.626, 6.468], [8.998, 0.605, 0.875], [4.101, 8.199, 5.812], [6.99, 5.668, 6.728], [6.521, 10.055, 5.246], [7.624, 0.998, 3.311], [3.367, 10.045, 2.649], [2.261, 3.63, 7.974], [1.244, 5.183, 11.426], [8.098, 9.422, 1.868], [10.667, 10.241, 10.676], [3.465, 0.846, 0.717], [2.071, 10.31, 7.559], [7.878, 9.971, 10.582], [5.656, 4.451, 8.779], [2.869, 5.66, 6.785], [8.534, 3.186, 2.511], [1.436, 3.608, 5.087], [8.583, 11.117, 7.315], [1.014, 8.791, 9.418], [5.341, 10.058, 0.851], [1.513, 0.988, 4.197], [7.21, 6.734, 9.576], [1.838, 1.419, 7.002], [0.115, 8.542, 6.682], [7.762, 7.001, 3.094], [3.631, 0.172, 5.784], [9.962, 4.265, 11.465], [9.627, 8.255, 8.886], [0.409, 6.049, 5.419], [0.647, 5.812, 8.394], [7.435, 8.454, 7.31], [2.085, 1.349, 9.712], [7.38, 2.901, 5.417], [0.36, 3.425, 9.896], [6.004, 3.447, 1.576], [5.997, 0.754, 7.19], [9.92, 10.907, 3.234], [11.29, 11.305, 6.066], [2.053, 7.586, 0.302], [4.861, 6.932, 0.021], [5.291, 8.282, 3.383], [1.996, 3.283, 2.503], [7.884, 3.188, 8.05]], "Ta": [[1.675, 11.211, 5.919], [8.482, 7.086, 8.185], [0.455, 8.685, 11.131], [9.348, 4.713, 1.646], [0.558, 2.616, 3.497], [3.493, 10.521, 0.616], [6.614, 3.866, 6.848], [9.248, 8.119, 2.781], [11.218, 5.302, 9.986], [3.167, 6.128, 11.165], [6.793, 10.58, 7.026], [9.124, 10.291, 0.369], [6.558, 2.89, 3.223], [3.523, 8.573, 4.07], [10.701, 7.564, 5.462], [0.853, 2.14, 8.532], [3.828, 4.749, 8.333], [9.44, 1.127, 2.778], [1.104, 4.702, 6.638]]}}, "structure_relaxed_by_dft": {"cubic_cell_side_angstrom": 11.302, "positions_angstrom": {"La": [[5.851, 8.531, 10.035], [3.686, 2.625, 4.517], [6.233, 10.406, 2.826], [5.379, 6.037, 2.105], [0.755, 10.271, 2.932], [1.175, 5.806, 2.522], [7.319, 4.233, 10.22], [8.901, 1.72, 6.533], [2.827, 8.13, 7.586], [7.021, 7.467, 5.266], [1.84, 2.62, 0.2], [10.714, 10.118, 8.126], [3.859, 0.406, 8.589]], "O": [[10.701, 4.19, 2.997], [10.263, 6.43, 1.795], [3.627, 9.65, 10.187], [3.554, 6.353, 9.06], [1.657, 10.015, 0.797], [3.096, 4.112, 10.029], [5.476, 3.997, 3.337], [9.004, 8.582, 4.384], [5.008, 1.339, 3.003], [3.428, 5.008, 1.299], [10.1, 1.189, 8.643], [10.81, 3.505, 7.056], [10.508, 8.932, 1.219], [9.276, 5.358, 8.995], [10.899, 7.035, 10.66], [7.312, 5.246, 1.081], [4.493, 3.854, 6.447], [11.207, 1.624, 1.933], [5.022, 9.725, 8.054], [10.074, 1.828, 4.281], [0.008, 8.004, 3.507], [2.45, 9.593, 4.899], [3.054, 6.953, 3.381], [9.291, 7.128, 6.409], [8.78, 0.68, 0.687], [4.448, 7.83, 5.739], [7.077, 5.631, 6.777], [6.259, 9.979, 5.24], [7.518, 0.996, 3.172], [3.674, 9.88, 2.601], [2.052, 3.383, 7.691], [1.123, 5.057, 0.135], [8.051, 8.968, 1.594], [10.651, 10.212, 10.504], [3.546, 0.882, 0.139], [2.122, 10.392, 7.555], [7.821, 9.904, 10.26], [5.364, 4.108, 8.707], [2.614, 5.694, 6.757], [8.399, 3.122, 2.407], [1.36, 3.648, 5.062], [8.499, 10.742, 7.042], [1.202, 8.771, 9.333], [5.495, 10.003, 0.677], [1.513, 0.961, 4.132], [7.07, 6.57, 9.572], [0.41, 0.981, 6.709], [0.562, 8.038, 6.948], [8.218, 6.422, 3.145], [3.314, 0.945, 6.159], [9.599, 4.473, 0.176], [9.473, 8.247, 8.885], [0.21, 6.07, 5.257], [0.584, 5.565, 8.444], [7.11, 8.368, 7.506], [1.689, 1.242, 9.35], [7.057, 2.895, 5.474], [0.088, 3.302, 9.912], [6.165, 2.753, 0.705], [6.038, 0.764, 7.444], [9.73, 10.708, 2.839], [11.256, 9.943, 5.434], [2.015, 7.402, 0.458], [4.7, 6.852, 0.061], [5.607, 8.083, 3.34], [1.975, 3.205, 2.577], [7.719, 3.125, 8.083]], "Ta": [[1.752, 11.214, 5.883], [8.414, 6.968, 8.225], [0.631, 8.613, 11.031], [9.001, 4.931, 1.923], [0.448, 2.686, 3.637], [3.614, 10.403, 0.59], [6.44, 3.878, 6.919], [9.392, 7.987, 2.625], [10.909, 5.241, 10.08], [3.049, 5.909, 11.007], [6.621, 10.336, 7.03], [9.05, 10.173, 0.249], [6.382, 2.57, 2.491], [3.819, 8.447, 4.092], [10.785, 7.961, 5.46], [0.359, 2.169, 8.386], [3.538, 4.567, 8.142], [9.353, 1.188, 2.535], [0.839, 4.864, 6.613]]}}, "run_times": ["melt and quench on the learned potential PET-MAD-S 1.6, 6 runs (98 to 99 atoms): 5,166 to 6,455 s each on 4 vCPUs (Intel Xeon).", "r²SCAN+rVV10 relaxation in VASP, 6 runs (98 to 99 atoms): 537 to 20,572 s each on 16 vCPUs (AMD EPYC, Intel Xeon).", "r²SCAN response to a field in VASP, 4 runs (99 atoms): 1,926 to 4,136 s each on 16 vCPUs (AMD EPYC).", "r²SCAN+rVV10 force constants in VASP, 4 runs (99 atoms): 919 to 2,140 s each on 16 vCPUs (AMD EPYC, Intel Xeon).", "r²SCAN+rVV10 elastic constants in VASP, 6 runs (98 to 99 atoms): 1,177 to 3,956 s each on 16 vCPUs (AMD EPYC, Intel Xeon).", "HSE06 levels in VASP, 4 runs (99 atoms): 327 to 465 s each on 16 vCPUs (AMD EPYC).", "r²SCAN optical spectrum in VASP, 4 runs (99 atoms): 550 to 1,857 s each on 16 vCPUs (AMD EPYC, Intel Xeon)."]}